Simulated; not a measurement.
{"material": "amorphous Y₄₀Sc₂₉La₁₇Zr₁₄ oxide", "family": "amorphous high-κ oxides", "design": {"base": "Y", "second": "Zr", "second_percent": 14, "third": "Sc", "third_percent": 29, "fourth": "La", "fourth_percent": 17, "nitrogen": 0}, "nominal_atomic_percent": {"La": 6.61, "O": 61.09, "Sc": 11.28, "Y": 15.56, "Zr": 5.45}, "method": "One cell of this glass, which learned potentials quenched from the melt and DFT then relaxed. One cell's values scatter about the glass's. Springs kept the hot anions from pairing. So fast a quench leaves more disorder than a real glass has, and the composition may really crystallise or unmix. VASP then calculated the cells in r²SCAN+rVV10 at one k-point, without spin. A cell counts as relaxed if no force is over 0.15 eV/Å. A learned potential proposes how the ions follow a strain or a field, and directions in which it slides are pinned. That can leave one cell's modulus a fifth too high. The moduli are Voigt's averages, an upper bound. Neighbours are counted within 1.32 times the cation's usual distance to its three nearest anions, and their means are over the cations. The mean bond length averages each kind of bond's median. The formation energy is from the elements' crystals and molecules, whose runs had their own cutoff and k-meshes, with no correction. The electrons' responses are plain r²SCAN's. The spectrum is of independent electrons on a finer mesh, with the empty bands raised by HSE06's shift. Tauc's line is fitted where α is 30,000 to 200,000 per cm, and no gap is given where it ends well below the cells' lowest transitions. The index is at 633 nm, from ε∞ in a finite field, with that spectrum's dispersion.", "check_against_measurements": {"summary": "Against measurements on dense films and bulk glasses of oxides and oxynitrides, this method's mean error, and its root-mean-square error in a change, were: density 1% low and 5% (45 cases); Young's modulus 18% low and 21% (29 cases); index 1% high and 3% (34 cases); dielectric constant κ 3% low and 37% (76 cases); Tauc gap 13% low and 23% (31 cases, and 1 with no value). Over amorphous materials of all sorts, they were 1% high and 2% for 50 bond lengths, and 1% high and 13% for 53 coordination numbers. No formation energy or thermal conductivity was compared.", "properties": {"density": {"bar": "met", "least_change_taken_as_resolved": "12%"}, "Young's modulus": {"bar": "missed, with an error in a change of 21% (23% among films), against a bar of 11% and 64% for predicting no change", "least_change_taken_as_resolved": "26%"}, "refractive index": {"bar": "missed, with an error in a change of 4.1% among films, against a bar of 3.5% and 19% for predicting no change", "least_change_taken_as_resolved": "7%"}, "dielectric constant κ": {"bar": "missed, with an error in a change of 37% (45% among films), against a bar of 15% and 90% for predicting no change", "least_change_taken_as_resolved": "57%"}, "Tauc gap": {"bar": "missed, with an error in a change of 23%, against a bar of 9% and 39% for predicting no change", "least_change_taken_as_resolved": "26%"}, "mean bond length": {"bar": "missed, with an error in a change of 2.7% among films, against a bar of 2% and 22% for predicting no change", "least_change_taken_as_resolved": "4%"}, "mean coordination number": {"bar": "missed, with an error in a change of 13% (15% among films), against a bar of 10% and 69% for predicting no change", "least_change_taken_as_resolved": "17%"}}}, "atoms_in_the_cell": {"La": 7, "O": 61, "Sc": 11, "Y": 16, "Zr": 5}, "density_g_per_cm3": 5.111, "youngs_modulus_gpa": 107.31, "mean_coordination": 6.205, "mean_bond_length_angstrom": 2.256, "formation_energy_ev_per_atom": -3.772, "static_dielectric_constant": 21.029, "refractive_index": 2.056, "tauc_gap_ev": 5.359, "bulk_modulus_gpa": 101.124, "shear_modulus_gpa": 40.551, "electronic_dielectric_constant": 4.097, "hse06_gap_between_levels_at_gamma_ev": 5.263, "failures": [], "structure_from_the_learned_potential": {"cubic_cell_side_angstrom": 11.205, "positions_angstrom": {"La": [[2.584, 7.131, 1.337], [7.402, 3.739, 7.219], [4.451, 1.549, 5.099], [9.821, 4.681, 9.193], [3.84, 8.444, 9.469], [1.978, 10.74, 7.175], [5.313, 8.822, 5.416]], "O": [[10.333, 7.01, 9.296], [8.298, 5.506, 5.005], [9.271, 0.072, 3.971], [8.432, 2.13, 5.704], [11.2, 11.184, 6.054], [2.426, 9.627, 0.99], [2.219, 1.232, 3.924], [3.308, 10.933, 9.291], [2.221, 4.835, 5.605], [6.846, 5.933, 2.391], [6.065, 11.203, 6.465], [7.421, 9.852, 2.177], [6.982, 0.707, 0.79], [8.097, 3.664, 3.054], [0.847, 5.0, 8.557], [4.227, 3.501, 3.529], [2.147, 7.808, 3.679], [0.954, 0.448, 0.101], [4.642, 7.772, 0.294], [3.965, 4.969, 0.247], [6.122, 3.37, 0.484], [5.301, 6.496, 5.295], [9.538, 5.441, 1.195], [8.72, 11.135, 7.125], [1.911, 4.006, 1.705], [2.907, 7.368, 7.459], [8.745, 7.838, 2.08], [5.47, 3.652, 6.033], [5.793, 8.904, 8.211], [4.021, 0.68, 1.713], [7.732, 9.131, 5.044], [0.301, 2.464, 5.468], [7.539, 8.43, 10.799], [0.139, 3.407, 10.617], [7.313, 5.667, 10.605], [8.071, 5.924, 7.843], [3.384, 4.066, 8.489], [10.158, 3.692, 7.096], [4.924, 9.279, 3.015], [10.137, 9.478, 10.789], [9.762, 0.119, 1.21], [0.508, 10.246, 3.048], [11.153, 0.795, 8.561], [11.081, 5.162, 3.635], [6.477, 0.927, 3.752], [0.36, 7.854, 1.164], [0.967, 9.119, 8.529], [11.184, 6.998, 6.544], [2.927, 1.743, 6.969], [5.318, 6.3, 8.731], [8.734, 2.45, 8.877], [8.866, 2.79, 0.475], [5.958, 0.665, 9.292], [2.119, 6.75, 10.188], [8.35, 8.679, 7.977], [3.529, 10.34, 5.365], [6.033, 3.278, 9.076], [10.049, 7.661, 4.283], [3.214, 2.27, 10.67], [8.448, 11.195, 9.733], [10.618, 2.355, 3.034]], "Sc": [[9.099, 6.212, 3.135], [7.747, 0.182, 5.298], [0.73, 6.829, 4.655], [9.022, 9.306, 3.486], [0.146, 0.726, 4.157], [7.204, 1.912, 10.331], [8.265, 10.269, 0.302], [7.705, 4.439, 1.152], [7.139, 7.352, 9.023], [5.786, 11.038, 2.245], [2.878, 0.262, 11.192]], "Y": [[4.195, 1.906, 8.765], [2.143, 4.385, 10.302], [1.432, 3.52, 7.096], [10.928, 3.84, 1.514], [8.467, 1.503, 2.405], [1.914, 3.472, 3.846], [4.05, 5.577, 6.877], [4.115, 2.987, 1.387], [6.125, 4.829, 4.158], [10.336, 1.398, 10.526], [9.702, 7.39, 0.133], [8.96, 7.293, 6.279], [10.103, 9.801, 8.655], [2.761, 10.089, 3.283], [9.734, 3.694, 4.744], [6.422, 7.911, 1.535]], "Zr": [[6.979, 10.557, 8.204], [1.013, 7.076, 8.364], [0.339, 9.933, 1.061], [10.05, 1.504, 7.038], [5.481, 4.891, 10.166]]}}, "structure_relaxed_by_dft": {"cubic_cell_side_angstrom": 11.198, "positions_angstrom": {"La": [[2.583, 7.122, 1.335], [7.388, 3.783, 7.208], [4.448, 1.55, 5.095], [9.822, 4.672, 9.219], [3.814, 8.442, 9.442], [1.968, 10.736, 7.155], [5.289, 8.792, 5.42]], "O": [[10.322, 6.995, 9.278], [8.279, 5.498, 5.005], [9.257, 0.081, 3.978], [8.418, 2.152, 5.69], [11.16, 11.125, 6.079], [2.426, 9.609, 0.971], [2.209, 1.225, 3.946], [3.305, 10.916, 9.283], [2.243, 4.742, 5.626], [6.838, 5.917, 2.383], [6.049, 0.057, 6.496], [7.426, 9.859, 2.169], [6.993, 0.727, 0.801], [8.172, 3.706, 3.019], [0.859, 4.984, 8.554], [4.223, 3.491, 3.527], [2.149, 7.806, 3.65], [0.966, 0.465, 0.134], [4.65, 7.764, 0.263], [3.969, 4.968, 0.269], [6.118, 3.367, 0.485], [5.279, 6.47, 5.276], [9.542, 5.447, 1.147], [8.698, 11.147, 7.13], [1.908, 4.025, 1.707], [2.904, 7.347, 7.443], [8.708, 7.824, 2.069], [5.452, 3.648, 6.037], [5.782, 8.88, 8.157], [4.009, 0.665, 1.742], [7.704, 9.142, 5.045], [0.278, 2.419, 5.518], [7.53, 8.448, 10.781], [0.152, 3.401, 10.623], [7.306, 5.665, 10.583], [8.066, 5.943, 7.829], [3.414, 4.049, 8.524], [10.135, 3.73, 7.082], [4.94, 9.268, 3.005], [10.144, 9.493, 10.765], [9.763, 0.11, 1.229], [0.518, 10.232, 3.062], [11.188, 0.842, 8.549], [11.064, 5.174, 3.624], [6.47, 0.94, 3.753], [0.34, 7.854, 1.185], [0.975, 9.103, 8.528], [11.174, 7.005, 6.513], [2.935, 1.729, 6.975], [5.325, 6.264, 8.694], [8.748, 2.443, 8.837], [8.872, 2.785, 0.455], [5.962, 0.628, 9.341], [2.106, 6.745, 10.178], [8.348, 8.692, 7.984], [3.524, 10.313, 5.354], [6.053, 3.25, 9.073], [10.011, 7.662, 4.259], [3.233, 2.254, 10.671], [8.465, 0.018, 9.731], [10.659, 2.358, 3.068]], "Sc": [[9.063, 6.189, 3.109], [7.728, 0.21, 5.307], [0.676, 6.875, 4.598], [8.985, 9.31, 3.484], [0.129, 0.698, 4.188], [7.227, 1.907, 10.306], [8.259, 10.277, 0.299], [7.698, 4.443, 1.121], [7.126, 7.345, 9.012], [5.796, 11.042, 2.237], [2.883, 0.254, 11.185]], "Y": [[4.22, 1.872, 8.762], [2.144, 4.377, 10.316], [1.435, 3.469, 7.124], [10.909, 3.841, 1.526], [8.477, 1.513, 2.411], [1.892, 3.443, 3.844], [4.045, 5.545, 6.864], [4.115, 2.976, 1.395], [6.1, 4.81, 4.145], [10.36, 1.387, 10.524], [9.687, 7.411, 0.125], [8.95, 7.299, 6.273], [10.107, 9.817, 8.619], [2.778, 10.102, 3.262], [9.747, 3.712, 4.768], [6.402, 7.912, 1.534]], "Zr": [[6.973, 10.542, 8.203], [1.007, 7.058, 8.341], [0.339, 9.931, 1.073], [10.019, 1.537, 7.053], [5.462, 4.875, 10.15]]}}, "run_times": ["melt and quench on the learned potential PET-MAD-S 1.6 (with VASP's single points, to correct its pressure), 6 runs (98 to 103 atoms): 8,145 to 11,873 s each on 4 vCPUs (AMD EPYC).", "r²SCAN+rVV10 relaxation in VASP, 6 runs (98 to 103 atoms): 359 to 1,329 s each on 16 vCPUs (AMD EPYC, Intel Xeon).", "r²SCAN response to a field in VASP, 4 runs (98 to 103 atoms): 2,494 to 3,996 s each on 16 vCPUs (AMD EPYC, Intel Xeon).", "r²SCAN+rVV10 force constants in VASP, 4 runs (98 to 103 atoms): 681 to 1,129 s each on 16 vCPUs (AMD EPYC).", "r²SCAN+rVV10 elastic constants in VASP, 6 runs (98 to 103 atoms): 1,242 to 2,052 s each on 16 vCPUs (AMD EPYC).", "HSE06 levels in VASP, 4 runs (98 to 103 atoms): 487 to 690 s each on 16 vCPUs (AMD EPYC).", "r²SCAN optical spectrum in VASP, 4 runs (98 to 103 atoms): 943 to 1,563 s each on 16 vCPUs (AMD EPYC, Intel Xeon)."]}